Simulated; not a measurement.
{"formula": "Sr6Co3FeO12", "space_group": "C2", "property": "dielectric response", "method": {"name": "r²SCAN+U (U = 2.3 eV on Co and 2.5 eV on Fe) finite displacements for the vibrations and the Born charges, by forces and Berry phases, and PBEsol+U (U = 3.32 eV on Co and 3.5 eV on Fe) perturbation theory for the electronic permittivity, at 0 K, in its magnetic order", "program": "dft", "known_error": "In our tests on magnetic insulators, nearly all with a U, PBEsol's electronic permittivity on its own structures was typically 17% above the measured one (17 crystals, whose mean errors ran from 5 to 40%), and in CrN, where it stood in as it does here, both permittivities were about 35% above those of one measured film."}, "notes": ["The indices and the reflectance, at normal incidence, hold well below the gap and above the vibrations, and the polarisability is by Clausius and Mossotti's relation. A single permittivity is a mean over directions, and the single index and the reflectance follow from the mean electronic permittivity. The principal indices are listed lowest first, and the birefringence is their spread.", "Tensors have x along a and y in the plane of a and b, and a Born tensor is that of the atom at its site's listed position, with a row for each direction of the field. An element's sites are numbered in the structure's order.", "The listed frequencies are harmonic, at Γ and transverse, with each degenerate set given once. Stability away from Γ wasn't calculated.", "The static permittivity is for a cell that keeps its shape, so it leaves out any part from a piezoelectric strain.", "The remaining notes are on the crystal's structure and ground state.", "In our tests on oxides, the gap in r²SCAN with a U missed measured ones by 0.5 eV on average, and was about as often too wide as too narrow.", "r²SCAN+U can choose the wrong magnetic order, or give one to a crystal that really has none.", "With a U, an order of the d orbitals can distort a crystal far more than it really does."], "caution": "Some of these results are doubtful; see the notes after them.", "structure": {"cell": {"a": 9.361, "b": 9.589, "c": 6.425, "beta": 95.77}, "sites": [["Sr", "2a", 0, 0, 0], ["Sr", "2b", 0, 0.2367, 0.5], ["Sr", "4c", 0.1841, 0.5537, 0.6312], ["Sr", "4c", 0.1844, 0.682, 0.1302], ["Co", "2a", 0, 0.3767, 0], ["Co", "4c", 0.2494, 0.866, 0.7507], ["Fe", "2b", 0, 0.8656, 0.5], ["O", "4c", 0.0442, 0.7689, 0.7689], ["O", "4c", 0.0447, 0.4646, 0.2655], ["O", "4c", 0.127, 0.0235, 0.649], ["O", "4c", 0.1271, 0.2104, 0.1557], ["O", "4c", 0.2279, 0.8056, 0.4712], ["O", "4c", 0.2303, 0.4284, 0.9722]], "relaxed_in": "r²SCAN+U (U = 2.3 eV on Co and 2.5 eV on Fe)", "starting_structure": "a guess, made by putting other elements into another crystal's structure, and relaxing or resizing it with learned potentials"}, "values": {"static_permittivity": 17.5, "electronic_permittivity": 5.5, "ionic_permittivity": 12.0, "refractive_index": 2.35, "principal_refractive_indices": [2.182, 2.198, 2.629], "birefringence": 0.447, "reflectance_below_the_gap": 0.162, "electronic_polarisability_Å3_per_formula_unit": 41.1, "static_permittivity_tensor": [[22.1, 0, 4.8], [0, 13.5, 0], [4.8, 0, 16.9]], "electronic_permittivity_tensor": [[5.86, 0, 1.04], [0, 4.76, 0], [1.04, 0, 5.88]], "born_charges_e": [{"site": "Sr1", "mean": 2.67, "tensor": [[2.86, 0, -0.26], [0, 2.77, 0], [-0.51, 0, 2.37]]}, {"site": "Sr2", "mean": 2.64, "tensor": [[2.73, 0, -0.23], [0, 2.65, 0], [-0.61, 0, 2.53]]}, {"site": "Sr3", "mean": 2.67, "tensor": [[2.3, 0.09, -0.18], [0.19, 2.88, 0.2], [-0.24, 0.17, 2.82]]}, {"site": "Sr4", "mean": 2.6, "tensor": [[2.36, 0.1, -0.22], [-0.12, 2.83, -0.19], [-0.09, -0.04, 2.61]]}, {"site": "Co1", "mean": 3.09, "tensor": [[3.69, 0, 1.53], [0, 1.76, 0], [1.91, 0, 3.81]]}, {"site": "Co2", "mean": 2.08, "tensor": [[2.11, -0.12, 0.31], [-0.16, 1.77, 0.21], [0.6, 0.19, 2.37]]}, {"site": "Fe", "mean": 3.2, "tensor": [[4.05, 0, 1.51], [0, 1.99, 0], [1.9, 0, 3.56]]}, {"site": "O1", "mean": -2.27, "tensor": [[-2.45, -0.16, -0.2], [-0.18, -1.88, 0.34], [-0.28, 0.54, -2.48]]}, {"site": "O2", "mean": -2.22, "tensor": [[-2.14, 0.16, -0.24], [0.14, -1.76, -0.46], [-0.35, -0.52, -2.75]]}, {"site": "O3", "mean": -2.2, "tensor": [[-2.31, 0.16, -0.43], [0.11, -2.52, 0.03], [-0.55, 0.25, -1.78]]}, {"site": "O4", "mean": -2.15, "tensor": [[-2.2, -0.07, -0.34], [-0.13, -2.55, 0.01], [-0.37, -0.13, -1.69]]}, {"site": "O5", "mean": -2.19, "tensor": [[-2.14, -0.08, -0.13], [0.05, -1.68, -0.47], [-0.05, -0.47, -2.73]]}, {"site": "O6", "mean": -2.13, "tensor": [[-2.18, -0.01, 0.16], [-0.02, -1.69, 0.51], [-0.02, 0.42, -2.51]]}], "infrared_active_frequencies_cm-1": [93, 104, 119, 119, 121, 122, 125, 127, 133, 139, 154, 154, 157, 166, 168, 171, 175, 179, 188, 191, 194, 196, 199, 209, 212, 218, 226, 227, 233, 235, 247, 265, 271, 288, 297, 300, 323, 345, 351, 352, 359, 361, 384, 388, 395, 396, 401, 405, 432, 435, 439, 439, 451, 462, 502, 507, 517, 523, 543, 566, 576, 580, 610], "permittivity_that_each_adds": [0.42, 0.07, 0.51, 0.0, 0.0, 0.16, 0.0, 0.36, 0.01, 0.0, 0.35, 0.01, 0.3, 0.0, 0.33, 0.1, 0.16, 0.75, 0.06, 0.77, 0.52, 0.39, 0.48, 0.79, 0.21, 0.43, 0.04, 0.26, 0.01, 0.02, 0.0, 1.9, 0.04, 0.11, 0.06, 0.0, 0.01, 0.01, 0.07, 0.05, 0.21, 0.38, 0.05, 0.07, 0.02, 0.01, 0.11, 0.01, 0.01, 0.69, 0.0, 0.0, 0.1, 0.0, 0.07, 0.0, 0.24, 0.0, 0.0, 0.03, 0.16, 0.05, 0.0], "other_optical_frequencies_cm-1": [], "highest_polar_longitudinal_frequency_cm-1": 638}, "ground_state": {"method": "r²SCAN+U", "program": "dft", "energy_above_hull_meV_per_atom": 52, "magnetic_order": "ferromagnetic", "kind_of_order_is_decided_in_this_method": false}, "notes_on_the_results": {"notes": ["Perturbation theory here doesn't take r²SCAN with spin, so the electronic permittivity is PBEsol+U's, on the same structure. HSE06 gave no electronic permittivity. In HSE06 the crystal doesn't keep its magnetic order. So PBEsol stood in for HSE06, with a U of 3.32 eV on Co and 3.5 eV on Fe. In our tests PBEsol+U's value was 8 to 34% above HSE06's in seven magnets, and 81% in one with a narrow gap, so it doesn't compare well with another crystal's in HSE06.", "Of the 12.0 that the ions add to the mean permittivity, 1.90 comes from the vibration at 265 cm⁻¹ (kinetic energy 49% O, 24% Fe and 21% Co). The lowest vibration that adds 0.1 or more is at 93 cm⁻¹ (41% Sr, 35% Co and 17% O), and adds 0.42. The polar vibrations' mean frequency, weighted by what each adds and taken over inverse squares, is 189 cm⁻¹.", "The lowest optical vibration's kinetic energy is 41% Sr, 35% Co and 17% O, and the highest one's 100% O.", "The stiffness against its softest strain is too small, or too uncertain, to tell whether the structure is mechanically stable.", "With so narrow a gap the electronic permittivity can be far off.", "For comparison, the crystal was relaxed again and calculated wholly in PBEsol, with a U of 3.32 eV on Co and 3.5 eV on Fe. Its volume there is 2.1% smaller. Its gap on the k-mesh is then 0.65 eV. That gives a mean electronic permittivity of 5.55 and a static one of 20.6, with the lowest vibration at 78 cm⁻¹. That relaxation, and any run in PBEsol with phonons or Berry phases, count in this record's times, but not in its values.", "The remaining notes are on the crystal's structure and ground state.", "The crystal's relaxation began in space group R32 with 22 atoms in the primitive cell, and didn't keep that symmetry.", "The crystal lies 52 meV per atom above another structure of this formula, one built by analogy with a form of Ca₆Co₃FeO₁₂, in space group R32.", "The magnetic order is undecided, since the lowest states are too close to rank with confidence.", "The gap depends on the order: in r²SCAN+U and on the same k-points, another state, with opposed spins and no net moment, has a gap that is 0.10 eV wider."]}, "run_times": {"this_property": ["r²SCAN+U finite-difference Γ-point phonons with their ground state (22 atoms, 80 k-points, spin-polarised): 23 min on 16 vCPUs (AMD EPYC).", "r²SCAN+U single point with Berry-phase polarisation, 67 runs (22 atoms, 6×6×6 k-mesh, spin-polarised): 32 s to 4.7 min each on 16 vCPUs, summing to 2.4 h.", "HSE06 single point (22 atoms, 30 k-points, spin-polarised): 37 min on 16 vCPUs (Intel Xeon).", "PBEsol+U single point, 6 runs (22 atoms, spin-polarised): from 20 s (24 k-points, light settings) to 85 s (36 k-points) on 4 vCPUs (Intel Xeon), summing to 4.8 min.", "PBEsol+U single point, 3 runs (22 atoms, spin-polarised): from 40 s (144 k-points) to 67 s (192 k-points) on 16 vCPUs (Intel Xeon), summing to 2.7 min.", "PBEsol+U search for the lowest filling of the orbitals, 3 runs (22 atoms, 12 k-points, spin-polarised, light settings): 27 s to 6.0 min each on 4 vCPUs (Intel Xeon), summing to 7.0 min.", "PBEsol+U single point with band energies, 4 runs (22 atoms, 144 k-points, spin-polarised): from 24 s (bands at 10 k-points) to 2.7 min (bands at 149 k-points) on 16 vCPUs, summing to 4.7 min.", "PBEsol+U DFPT permittivity and Born charges with their ground state (22 atoms, 80 k-points, further k-points of its own for the field's response, spin-polarised): 3.0 min on 16 vCPUs (AMD EPYC).", "PBEsol+U relaxation (22 atoms, 75 k-points, spin-polarised, 8 steps): 77 s on 16 vCPUs (Intel Xeon).", "PBEsol+U DFPT Γ-point phonons, permittivity and Born charges with their ground state (22 atoms, 80 k-points, further k-points of its own for the field's response, spin-polarised): 12 min on 16 vCPUs (AMD EPYC).", "Together these used 61 vCPU-hours."]}}